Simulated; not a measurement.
{"formula": "Ti4GeC2Se", "space_group": "P-6m2", "property": "relaxed structure and formation energy", "method": {"name": "r²SCAN", "program": "dft", "known_error": "On alloys and other crystals with few anions or none in our tests, it missed measured formation enthalpies by 0.05 eV per atom and volumes by 1.5% on average. Its competing phases and elements may have used any of our builds. Put on one zero, their energies agreed within 0.13 meV per atom in nine of ten, but about one magnetic run in fifty ended in another state."}, "notes": ["A learned potential took the relaxation's first steps, and DFT finished it. No distortion of lower symmetry was looked for, except any that an order of spins or orbitals brings, so the crystal may be unstable against one.", "The hull is built from a list of measured and predicted phases of these elements, in the same method. Most of those were relaxed by a learned potential and then loosely by DFT, which in a few left the potential's cell as it was.", "In our tests the cohesive energies of 22 transition metals missed by 0.4 eV per atom on average, and a compound carries its elements' errors in proportion.", "The states at the Fermi level are averaged over about 0.1 eV.", "A label such as Ti1 counts that element's sites, in the structure's order.", "Our list of phases has no other structure of this formula, so none was compared."], "structure": {"cell": {"a": 3.177, "c": 12.256}, "sites": [["Ti", "2g", 0, 0, 0.3501], ["Ti", "2h", "1/3", "2/3", 0.1674], ["Ge", "1a", 0, 0, 0], ["C", "2i", "2/3", "1/3", 0.2581], ["Se", "1d", "1/3", "2/3", 0.5]], "relaxed_in": "r²SCAN", "before_relaxation": {"source": "a calculated one from the Open Quantum Materials Database", "space_group": "P-6m2", "cell": {"a": 3.177, "c": 12.29}, "sites": [["Ti", "2g", 0, 0, 0.3499], ["Ti", "2h", "1/3", "2/3", 0.1673], ["Ge", "1a", 0, 0, 0], ["C", "2i", "2/3", "1/3", 0.2576], ["Se", "1d", "1/3", "2/3", 0.5]]}}, "values": {"formation_energy_eV_per_atom": -1.031, "energy_above_hull_meV_per_atom": 23, "cohesive_energy_eV_per_atom": 6.08, "band_gap_eV": 0.0, "states_at_fermi_level_per_eV_per_atom": 0.4, "unenhanced_sommerfeld_coefficient_mJ_per_K2_per_mol_of_atoms": 0.95, "density_g_per_cm3": 5.69, "volume_Å3_per_atom": 13.39, "magnetic_order": "none", "dimensions_of_bonding": 3, "is_polar": false, "nearest_neighbours_Å": {"Ti–C": 2.14, "Ti–Se": 2.6, "Ti–Ge": 2.75}, "neighbours": {"Ti1": "3 C at 2.15 Å, 3 Se at 2.60 Å and 9 Ti (3 at 2.89 and 6 at 3.18 Å) [TiC₃Se₃ octahedron, angles 75 to 95°]", "Ti2": "3 C at 2.14 Å, 3 Ge at 2.75 Å and 9 Ti (3 at 2.89 and 6 at 3.18 Å)", "Ge": "6 Ti at 2.75 Å [distorted trigonal prism]", "C": "6 Ti (3 at 2.14 and 3 at 2.15 Å)", "Se": "6 Ti at 2.60 Å"}, "shortest_distances_of_other_pairs_Å": {"Ge–Ge": 3.18}, "lowest_mixture_of_other_formulas": [{"formula": "Ti5Ge2C3", "space_group": "R-3m", "share_of_atoms": 0.5, "formation_energy_eV_per_atom": -0.928, "structure_is_from": "our own calculations"}, {"formula": "Ti2CSe", "space_group": "P6_3/mmc", "share_of_atoms": 0.367, "formation_energy_eV_per_atom": -1.22, "structure_is_by_analogy": true}, {"formula": "Ti5Ge3C", "space_group": "P6_3/mcm", "share_of_atoms": 0.075, "formation_energy_eV_per_atom": -0.842, "structure_is_by_analogy": true}, {"formula": "Ti3Se4", "space_group": "P6_3/m", "share_of_atoms": 0.058, "formation_energy_eV_per_atom": -1.366, "structure_is_from": "the Materials Project"}], "energy_above_that_mixture_meV_per_atom": 23}, "notes_on_the_results": {"notes": ["Through its 3 C and 3 Se, Ti1 shares a face with 1 Ti, edges with 9 Ti, and corners with 9 Ti (Ti–C/Se–Ti 139 to 180°). Through its 3 C, Ti2 shares edges with 3 Ti, and corners with 9 Ti (Ti–C–Ti 96 to 180°). That count leaves out Ge.", "The formation energy is relative to ω-Ti (lower in r²SCAN than its usual form), diamond Ge, graphite and trigonal Se.", "No lower state came from starting with parallel spins."]}, "run_times": {"relaxation_and_ground_state": ["The learned potential PET-MAD, first guess at the structure, which DFT may not use (8 atoms): 12 s on 4 vCPUs (Intel Xeon).", "r²SCAN single point, 5 runs (8 atoms): from 10 s (363 k-points, light settings) to 21 s (1,024 k-points) on 4 vCPUs (Intel Xeon), summing to 78 s.", "r²SCAN relaxation (8 atoms, 432 k-points, 6 steps): 20 s on 4 vCPUs (Intel Xeon).", "r²SCAN relaxation (8 atoms, 1,024 k-points, 4 steps): 12 s on 16 vCPUs (Intel Xeon).", "r²SCAN single point with band energies (8 atoms, 576 k-points, bands at 204 k-points): 28 s on 4 vCPUs (Intel Xeon).", "Together these used 12 vCPU-minutes."]}}